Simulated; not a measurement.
{"formula": "Cs2SrCd2Te4", "space_group": "C2/m", "property": "phonon spectrum", "method": {"name": "harmonic phonons by finite displacements in r²SCAN+rVV10", "program": "The DFT code for the forces and phonopy 4.13 for the interpolation, with our own scripts for the force constants and sums", "known_error": "In our tests of r²SCAN on insulators without moments, the highest optical frequency at Γ, without any longitudinal shift, was typically 1.3% from the measured one (91 crystals) and the entropy at 298 K 1.2% (62), with nine in ten within about 6 and 4%, but one soft polar mode was 30% too low."}, "notes": ["The force constants are from frozen waves at 6 distinct wavevectors, on a superlattice that is at least 9 Å across.", "The LO–TO splitting is from Born charges and ε∞ found by perturbation theory with r²SCAN.", "The optical frequencies at Γ are without the shift of the longitudinal modes.", "On a superlattice under 10 Å across the displacements may be off by 5% or more, since it has few of the long waves on which they rest.", "The sums over the modes are given whether or not the crystal survives to each temperature, and leave out anharmonicity and thermal expansion.", "An instability between the calculated wavevectors could be missed, as could a weak one to a uniform strain.", "The Debye temperature is that of a Debye spectrum with the same mean frequency, and can lie far from the usual one, which rests on the sound waves.", "The dispersion's lines are in the reciprocal axes of the conventional cell, and run from Γ up to the wave that doubles the primitive cell. A point with * is interpolated, which is least sure for the lowest branches, and can make a real mode imaginary. At ζ = 0 the longitudinal modes have their shift for that direction. On a superlattice under 10 Å across, a low mode with * can be off by half or more, as one was in our test of HfVGe.", "Wavevectors q are in the reciprocal axes of the conventional cell.", "The values leave out spin–orbit coupling.", "The remaining notes are on the crystal's structure and ground state.", "The gap in r²SCAN+rVV10 is typically 20 to 30% too narrow, by our tests.", "With spin–orbit coupling a gap in r²SCAN+rVV10 is usually too narrow, so it needn't be nearer the real one than the gap without."], "values": {"has_imaginary_modes": false, "highest_frequency_cm-1": 175, "optical_frequencies_at_gamma_cm-1": [40, 42, 43, 45, 50, 52, 59, 60, 61, 64, 68, 81, 90, 92, 102, 106, 108, 116, 116, 125, 128, 134, 162, 163], "highest_longitudinal_frequency_at_gamma_cm-1": 175, "frequencies_at_zone_boundary_cm-1": {"q = (0, 0, 1/2)": [22, 23, 33, 38, 42, 43, 46, 48, 52, 53, 53, 62, 65, 67, 84, 90, 92, 103, 107, 108, 116, 118, 125, 129, 135, 161, 173], "q = (1, 0, 1/2)": [24, 28, 34, 36, 36, 41, 44, 47, 52, 56, 61, 63, 65, 70, 84, 84, 91, 108, 110, 110, 115, 117, 125, 134, 140, 153, 172], "q = (1, 0, 0)": [25, 29, 31, 31, 42, 43, 46, 48, 54, 56, 57, 62, 63, 69, 80, 84, 92, 108, 111, 113, 115, 116, 125, 130, 138, 160, 172], "q = (1/2, 1/2, 1/2)": [38, 38, 43, 45, 45, 52, 54, 56, 56, 58, 65, 71, 71, 74, 83, 84, 94, 104, 104, 117, 117, 127, 127, 129, 134, 155, 161], "q = (1/2, 1/2, 0)": [39, 43, 43, 46, 49, 51, 51, 54, 56, 58, 59, 68, 71, 79, 80, 83, 95, 104, 104, 117, 117, 127, 127, 129, 134, 153, 164]}, "dispersion_cm-1": {"(ζ, 0, 0)": {"ζ = 0": [0, 0, 0, 40, 42, 43, 45, 49, 52, 60, 61, 61, 64, 68, 81, 92, 92, 106, 108, 116, 116, 116, 125, 133, 139, 162, 171], "ζ = 1/2*": [15, 16, 25, 37, 40, 43, 46, 49, 53, 56, 61, 62, 64, 68, 81, 89, 92, 108, 108, 113, 115, 118, 125, 132, 138, 161, 171], "ζ = 1": [25, 29, 31, 31, 42, 43, 46, 48, 54, 56, 57, 62, 63, 69, 80, 84, 92, 108, 111, 113, 115, 116, 125, 130, 138, 160, 172]}, "(0, ζ, 0)": {"ζ = 0": [0, 0, 0, 40, 42, 43, 45, 49, 52, 59, 61, 62, 64, 68, 81, 90, 92, 102, 106, 116, 116, 119, 128, 134, 148, 162, 163], "ζ = 1/2*": [40, 42, 46, 46, 48, 50, 52, 54, 55, 58, 60, 66, 72, 79, 81, 83, 94, 104, 106, 117, 117, 127, 127, 132, 132, 153, 164], "ζ = 1": [25, 29, 31, 31, 42, 43, 46, 48, 54, 56, 57, 62, 63, 69, 80, 84, 92, 108, 111, 113, 115, 116, 125, 130, 138, 160, 172]}, "(0, 0, ζ)": {"ζ = 0": [0, 0, 0, 40, 42, 43, 45, 49, 52, 59, 60, 61, 64, 80, 81, 90, 92, 102, 106, 108, 116, 116, 125, 129, 134, 162, 173], "ζ = 1/4*": [14, 14, 24, 38, 42, 44, 45, 49, 49, 56, 57, 63, 65, 74, 82, 90, 92, 102, 106, 108, 116, 117, 125, 129, 135, 161, 173], "ζ = 1/2": [22, 23, 33, 38, 42, 43, 46, 48, 52, 53, 53, 62, 65, 67, 84, 90, 92, 103, 107, 108, 116, 118, 125, 129, 135, 161, 173]}}, "density_of_states": {"bin_width_cm-1": 10, "percent_of_modes": [0, 1, 3, 7, 13, 14, 10, 4, 8, 2, 7, 8, 7, 7, 0, 3, 4, 1]}, "mean_frequency_cm-1": 83, "mean_frequency_by_element_cm-1": {"Cs": 53, "Sr": 106, "Cd": 91, "Te": 89}, "debye_temperature_of_the_mean_frequency_K": 160, "widest_gap_cm-1": 0, "zero_point_energy_meV_per_atom": 15.5, "vibrational_free_energy_meV_per_atom": {"50 K": 13, "100 K": 3, "200 K": -32, "298 K": -79, "600 K": -268, "1000 K": -579}, "vibrational_entropy_J_per_K_mol_atoms": {"50 K": 11.8, "100 K": 25.1, "200 K": 41.1, "298 K": 50.8, "600 K": 68.1, "1000 K": 80.8}, "isochoric_heat_capacity_J_per_K_mol_atoms": {"50 K": 15.9, "100 K": 21.8, "200 K": 24.1, "298 K": 24.5, "600 K": 24.8, "1000 K": 24.9}, "isochoric_specific_heat_at_298_K_J_per_g_K": 0.203, "mean_on_site_force_constant_N_per_m": {"Cs": 24, "Sr": 64, "Cd": 68, "Te": 70}, "rms_displacement_along_one_axis_at_298_K_Å": {"Cs": 0.159, "Sr": 0.125, "Cd": 0.143, "Te": 0.129}, "rms_displacement_along_one_axis_at_0_K_Å": {"Cs": 0.051, "Sr": 0.047, "Cd": 0.047, "Te": 0.044}, "rms_displacement_by_axis_at_298_K_Å": {"Cs": {"a": 0.161, "b": 0.16, "c": 0.159}, "Sr": {"a": 0.125, "b": 0.116, "c": 0.13}, "Cd": {"a": 0.135, "b": 0.136, "c": 0.161}, "Te": {"a": 0.132, "b": 0.126, "c": 0.132}}}, "structure": {"cell": {"a": 17.661, "b": 4.684, "c": 8.993, "beta": 108.89}, "sites": [["Cs", "4i", 0.1274, 0, 0.5516], ["Sr", "2a", 0, 0, 0], ["Cd", "4i", 0.3302, 0, 0.0252], ["Te", "4i", 0.205, 0, 0.1768], ["Te", "4i", 0.4822, 0, 0.2443]], "relaxed_in": "r²SCAN+rVV10", "starting_structure": "a calculated one from the Alexandria database"}, "ground_state": {"method": "r²SCAN+rVV10", "program": "dft", "energy_above_hull_meV_per_atom": 0, "magnetic_order": "none"}, "notes_on_the_results": {"notes": ["The zone's boundary is listed only where a wave doubles the cell. The softest mode there has 50% of its kinetic energy on Te, 33% on Cd and 10% on Cs, and moves the atoms mostly along b.", "The spectrum has no gap wider than 6 cm⁻¹."]}, "run_times": {"this_property": ["r²SCAN+rVV10 single point (9 atoms, 80 k-points): 41 s on 4 vCPUs (Intel Xeon).", "r²SCAN+rVV10 single point, 80 runs: from 9 s (9 atoms, 80 k-points) to 68 s (18 atoms, 40 k-points) on 16 vCPUs, summing to 46 min.", "r²SCAN DFPT permittivity and Born charges with their ground state (9 atoms, 48 k-points, further k-points of its own for the field's response): 2.2 min on 16 vCPUs (Intel Xeon).", "phonopy, phonon spectrum and thermal properties from given force constants (9 atoms): 4 s on 4 vCPUs (AMD EPYC).", "phonopy, phonon density of states from given force constants (9 atoms): 3 s on 4 vCPUs (AMD EPYC).", "phonopy, phonon dispersion from given force constants (9 atoms): 2 s on 4 vCPUs (AMD EPYC).", "Together these used 13 vCPU-hours."]}}